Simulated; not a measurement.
{"formula": "LaAuGa2", "space_group": "Cmcm", "property": "optical response and colour of a metal", "method": {"name": "r²SCAN", "program": "dft", "known_error": "In our tests on 21 metals, its reflectance near 633 nm missed the measured one by 4 percentage points in the median, but by 19 to 28 in copper, TiN and AuAl₂, and in an earlier test by 38 in VN."}, "notes": ["The spectrum is that of independent particles, without local fields or spin–orbit coupling. The free electrons' damping isn't calculated, but taken as 0.1 eV. The transitions between bands are smeared by 0.1 eV, and their lifetimes, which would smooth peaks and dips, are left out.", "A reflectance is a flat surface's at normal incidence, and the colour is that of its mirror reflection in daylight. They and ε are means over polarisations. The film is free-standing and has that mean ε, and the sunlight is AM1.5G. The sphere is far smaller than the wavelength, and a value for a range is a mean over photon energy.", "r²SCAN puts the filled d bands of Au too high, so any transitions from them begin too low, in a true metal by some tenths of an eV. r²SCAN misplaces the f levels of La, so the transitions from or to them are unreliable.", "The lowest plasmon is taken as the first energy at which ε₁ rises through zero with an ε₂ under 2, or under 5 if that zero is sharp. The strongest peak of energy loss can lie far higher. Over 8 eV ε₁ often grazes zero, so the plasmon can be many eV wide, and another zero could have counted. Its energy hasn't been tested against measurement."], "values": {"unscreened_plasma_energy_of_free_electrons_eV": 4.61, "least_unscreened_plasma_energy_over_polarisations_eV": 3.29, "polarisation_of_plasmon_and_onset": "along c", "lowest_plasmon_eV": 12.88, "interband_onset_eV": null, "reflectance_percent": {"450 nm": 48, "550 nm": 54, "633 nm": 52, "650 nm": 52}, "permittivity_at_633_nm": {"ε1": -0.37, "ε2": 18}, "interband_ε2": {"0.5 eV": 37, "0.75 eV": 32, "1 eV": 25, "1.25 eV": 22, "1.5 eV": 18, "2 eV": 18, "3 eV": 12, "5 eV": 8.1}, "plasmonic_quality_−ε1/ε2_at_633_nm": 0.02, "colour_CIELAB": {"L*": 78, "a*": -2, "b*": 5, "C*": 6}, "sunlight_absorbed_by_an_opaque_piece_percent": 43, "daylight_through_a_10_nm_film_percent": 27, "width_of_hyperbolic_range_eV": 0.0, "absorption_of_a_small_sphere_in_water_um2_per_um3": {"400 to 700 nm": 18, "700 to 1350 nm": 6.7}, "mean_interband_ε2_from_800_to_2500_nm": 26}, "structure": {"cell": {"a": 4.427, "b": 18.237, "c": 4.372}, "sites": [["La", "4c", 0, 0.1077, 0.25], ["Au", "4c", 0, 0.3278, 0.25], ["Ga", "4c", 0, 0.467, 0.25], ["Ga", "4c", 0, 0.7508, 0.25]], "relaxed_in": "r²SCAN", "starting_structure": "a calculated one from the Alexandria database"}, "ground_state": {"method": "r²SCAN", "program": "dft", "energy_above_hull_meV_per_atom": 9, "magnetic_order": "none"}, "notes_on_the_results": {"notes": ["The free electrons' plasma energy is 4.61 eV (5.0 along a, 3.3 along b and 5.3 along c). The plasmon is given for light polarised along c, where the crystal conducts best. That polarisation's ε₁ first rises through zero at 1.55 eV, but with an ε₂ of 20 that is too damped to count as a plasmon. The lowest zero that is sharp, or has little loss, is the plasmon at 12.88 eV.", "For light polarised along c, the ε₂ of the transitions between bands is already over 1 at 0.3 eV, the lowest energy that is looked at, so no onset is given. A clear window, in which it stays under 1 just above the plasmon, is looked for only where the plasmon lies under 5 eV.", "At 633 nm, by axis, ε is 1.9 + 15i along a, 1.2 + 19i along b and −4.2 + 21i along c. Depending on the polarisation, it reflects 47% along a, 52% along b and 58% along c, a contrast of 11 points.", "The absorption of a small sphere of it in water has no strong, clear peak between 0.5 and 5 eV, but rises to 62 μm² per μm³ by 5 eV. The sphere's plasmon needs ε₁ near −3.5 and a small ε₂.", "From 1.40 eV to 3.06 eV, ε₁ is negative for one polarisation and positive for another, and that is the widest of several such stretches. But to count as hyperbolic it has to be larger in size than ε₂ in both, and no such range is 0.05 eV wide. Within that stretch it comes nearest at 1.56 eV, where ε is −3.7 + 16i along a, 2.9 + 19i along b and 0.36 + 20i along c."]}, "run_times": {"this_property": ["r²SCAN single point with independent-particle optics (8 atoms, 360 k-points, 180-point k-mesh for the optics, 133 bands, k·p interpolation between the k-points): 2.1 min on 4 vCPUs (AMD EPYC)."]}}